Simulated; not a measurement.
{"formula": "NiCoPdS4", "space_group": "Imma", "property": "electric field gradients and quadrupole couplings", "method": {"name": "r²SCAN", "program": "our DFT code", "known_error": "In our tests on 74 crystals, 83 quadrupole couplings of various elements lay typically 10% from the measured ones, and within 25% four times in five, though small ones can be far off."}, "notes": ["The gradients are for atoms at rest. Vzz is the tensor's principal value of largest size. A coupling is the size of eQVzz/h, for the isotope's tabulated quadrupole moment Q (Stone, IAEA, INDC(NDS)-0833, 2021). A site's number counts its element's sites in the structure's order.", "The gradient at Ni is less sure than the known error says. In our repeats of gradients over 0.3 × 10²¹ V/m² that passed our other checks, our DFT code's and VASP's sizes differed by over a quarter at 17 of 48 sites of Ni and 12 of 44 of Ir, against 4% of all others."], "caution": "Some of these results are doubtful; see the notes after them.", "structure": {"cell": {"a": 6.706, "b": 6.844, "c": 9.568}, "sites": [["Ni", "4a", 0, 0, 0], ["Co", "4c", 0.25, 0.25, 0.25], ["Pd", "4e", 0, 0.25, 0.628], ["S", "8h", 0, 0.0322, 0.2371], ["S", "8i", 0.2231, 0.25, 0.016]], "relaxed_in": "r²SCAN", "starting_structure": "a calculated one from the Alexandria database"}, "values": {"sites": {"Ni": {"Vzz_1e21_V_per_m2": -1.28, "asymmetry": 0.19, "isotope": "61Ni", "quadrupole_coupling_size_MHz": 5.0, "highest_NQR_line_MHz": 2.52}, "Co": {"Vzz_1e21_V_per_m2": -1.75, "asymmetry": 0.34, "Vzz_axis": "at 48° to its shortest bond (to S)", "isotope": "59Co", "quadrupole_coupling_size_MHz": 17.8, "highest_NQR_line_MHz": 3.77}, "Pd": {"Vzz_1e21_V_per_m2": null}, "S1": {"Vzz_1e21_V_per_m2": 3.72, "asymmetry": 0.34, "isotope": "33S", "quadrupole_coupling_size_MHz": 6.24, "highest_NQR_line_MHz": 3.18}, "S2": {"Vzz_1e21_V_per_m2": 3.46, "asymmetry": 0.99, "isotope": "33S", "quadrupole_coupling_size_MHz": 5.81, "highest_NQR_line_MHz": 3.35}}}, "ground_state": {"method": "r²SCAN", "program": "our DFT code", "energy_above_hull_meV_per_atom": 33, "magnetic_order": "none"}, "notes_on_the_results": {"notes": ["In 10²¹ V/m², Vzz comes out as −0.37 (asymmetry 0.23) at Pd. That isn't given as a value, since it's what is left of large parts that cancel, on which our codes have disagreed.", "By Löwdin's projections, Co's d orbitals hold 7.78 electrons, and dxy + dx²−y² − (dxz + dyz)/2 − dz² is 0.00, with z along the axis of Vzz. These counts move charge from anions to cations, so they compare only between sites with like neighbours, and to about 0.03 electron. A positive imbalance makes Vzz more positive, but uneven p orbitals, which aren't counted, often outweigh it.", "At Ni, S1 and S2, a coarser mesh of k-points may change the gradient by up to a quarter, or by 0.04 × 10²¹ V/m² where it is small.", "Where the asymmetry is near 1, Vzz's sign and axis say little."]}, "run_times": {"this_property": ["Our DFT code, r²SCAN single point with electric field gradients, 2 runs (14 atoms): 13 s (432 k-points) and 23 s (10×10×10 k-mesh) on 16 vCPUs (AMD EPYC).", "Our DFT code, r²SCAN single point (14 atoms, 432 k-points): 16 s on 16 vCPUs (AMD EPYC).", "Together these used 14 vCPU-minutes."]}}